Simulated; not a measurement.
{"formula": "Ni2CoSe4", "space_group": "P-1", "property": "relaxed structure and formation energy", "method": {"name": "r²SCAN", "program": "dft", "known_error": "On magnetic metals in our tests, it missed measured formation enthalpies by 0.08 eV per atom and volumes by 2% on average. Its competing phases and elements may have used any of our builds. Put on one zero, their energies agreed within 0.13 meV per atom in nine of ten, but about one magnetic run in fifty ended in another state."}, "notes": ["A learned potential took the relaxation's first steps, and DFT finished it. No distortion of lower symmetry was looked for, except any that an order of spins or orbitals brings, so the crystal may be unstable against one.", "The hull is built from a list of measured and predicted phases of these elements, in the same method. Most of those were relaxed by a learned potential and then loosely by DFT, which in a few left the potential's cell as it was.", "In our tests the cohesive energies of 22 transition metals missed by 0.4 eV per atom on average, and a compound carries its elements' errors in proportion.", "The states at the Fermi level are averaged over about 0.1 eV.", "A label such as Se1 counts that element's sites, in the structure's order.", "The formation energy is relative to ferromagnetic fcc Ni, ferromagnetic fcc Co (lower in r²SCAN than its usual form) and trigonal Se.", "Without a U, r²SCAN can turn an insulating sulfide or selenide with moments into a metal, as r²SCAN did GaV₄S₈ in our tests, though most such metals had no gap in HSE06 either."], "caution": "Some of these results are doubtful; see the notes after them.", "values": {"formation_energy_eV_per_atom": -0.305, "energy_above_hull_meV_per_atom": 70, "cohesive_energy_eV_per_atom": 3.75, "band_gap_eV": 0.0, "states_at_fermi_level_per_eV_per_atom": 0.4, "unenhanced_sommerfeld_coefficient_mJ_per_K2_per_mol_of_atoms": 0.94, "density_g_per_cm3": 6.91, "volume_Å3_per_atom": 16.89, "magnetic_order": "antiferromagnetic", "kind_of_order_is_decided_in_this_method": true, "net_moment_μB_per_formula_unit": 0.0, "dimensions_of_bonding": 3, "is_polar": false, "nearest_neighbours_Å": {"Ni–Se": 2.35, "Co–Se": 2.41}, "neighbours": {"Ni": "6 Se (5 at 2.35 to 2.40 and 1 at 3.33 Å), 1 Ni at 2.95 Å and 1 Co at 3.01 Å [NiSe₅ square pyramid; 2 more Se at 3.96 to 4.03 Å]", "Co": "6 Se (2 at 2.41, 2 at 2.43 and 2 at 2.45 Å) [CoSe₆ octahedron, angles 79 to 101°]", "Se1": "3 Ni (2 at 2.35 and 1 at 2.38 Å) and 1 Co at 2.43 Å", "Se2": "3 Ni (1 at 2.37, 1 at 2.40 and 1 at 3.33 Å) and 2 Co at 2.41 and 2.45 Å"}, "shortest_distances_of_other_pairs_Å": {"Co–Co": 3.74}, "lowest_mixture_of_other_formulas": [{"formula": "Ni3Co3Se8", "space_group": "R-3m", "share_of_atoms": 0.5, "formation_energy_eV_per_atom": -0.373, "structure_is_from": "Alexandria"}, {"formula": "Ni5CoSe8", "space_group": "R-3m", "share_of_atoms": 0.5, "formation_energy_eV_per_atom": -0.372, "structure_is_from": "our own calculations"}], "energy_above_that_mixture_meV_per_atom": 67}, "structure": {"cell": {"a": 3.742, "b": 5.988, "c": 6.029, "alpha": 64.01, "beta": 86.16, "gamma": 76.96}, "sites": [["Ni", "2i", 0.3552, 0.449, 0.3089], ["Co", "1a", 0, 0, 0], ["Se", "2i", 0.0904, 0.7594, 0.4455], ["Se", "2i", 0.4142, 0.2451, 0.0397]], "relaxed_in": "r²SCAN", "before_relaxation": {"source": "a calculated one from the Alexandria database", "space_group": "P-1", "cell": {"a": 3.804, "b": 5.883, "c": 5.932, "alpha": 65.73, "beta": 86.42, "gamma": 77.84}, "sites": [["Ni", "2i", 0.384, 0.4352, 0.3277], ["Co", "1a", 0, 0, 0], ["Se", "2i", 0.0681, 0.7706, 0.4412], ["Se", "2i", 0.4181, 0.2487, 0.0336]]}}, "notes_on_the_results": {"notes": ["Through its 6 Se, Ni shares a face with 1 Co, edges with 6 Ni, and corners with 6 Co. Through its 6 Se, Co shares faces with 2 Ni, edges with 2 Co, and corners with 12 Ni.", "The crystal lies 70 meV per atom above another structure of this formula, one built by analogy with a form of Ni₂CoS₄, in space group Imma. That structure has a formation energy of −0.376 eV per atom and 17.2 Å³ per atom, and is listed with 14 atoms in its primitive cell. On its own mesh of k-points, that structure's gap is zero in r²SCAN.", "DFT often gives a metal weak moments that the real one lacks, so this one's may not be real."]}, "run_times": {"relaxation_and_ground_state": ["The learned potential PET-OMat, first guess at the structure, which DFT may not use (7 atoms): 9 s on 4 vCPUs (AMD EPYC).", "r²SCAN single point, 2 runs (7 atoms): 21 s (300 k-points, light settings) and 28 s (96 k-points, spin-polarised) on 4 vCPUs (Intel Xeon).", "r²SCAN single point, 35 runs: from 13 s (7 atoms, 300 k-points, spin-polarised, light settings) to 64 s (7 atoms, 819 k-points, spin-polarised) on 16 vCPUs (Intel Xeon), summing to 18 min.", "r²SCAN relaxation, 6 runs: from 34 s (7 atoms, 864 k-points, 6 steps) to 4.5 min (14 atoms, 432 k-points, spin-polarised, 6 steps) on 16 vCPUs (Intel Xeon), summing to 8.9 min.", "r²SCAN single point with band energies (14 atoms, 432 k-points, bands at 533 k-points, spin-polarised): 2.3 min on 16 vCPUs (Intel Xeon).", "Together these used 7.8 vCPU-hours."]}}